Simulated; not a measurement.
{"formula": "Cu6Au2Ga", "space_group": "C2/m", "property": "relaxed structure and formation energy", "method": {"name": "r²SCAN", "program": "dft", "known_error": "On alloys and other crystals with few anions or none in our tests, it missed measured formation enthalpies by 0.05 eV per atom and volumes by 1.5% on average. Its competing phases and elements may have used any of our builds. Put on one zero, their energies agreed within 0.13 meV per atom in nine of ten, but about one magnetic run in fifty ended in another state."}, "notes": ["A learned potential took the relaxation's first steps, and DFT finished it. No distortion of lower symmetry was looked for, except any that an order of spins or orbitals brings, so the crystal may be unstable against one.", "The values with spin–orbit coupling rest on a further run, with no atom moved. All the others leave it out.", "The hull is built from a list of measured and predicted phases of these elements, in the same method. Most of those were relaxed by a learned potential and then loosely by DFT, which in a few left the potential's cell as it was.", "In our tests the cohesive energies of 22 transition metals missed by 0.4 eV per atom on average, and a compound carries its elements' errors in proportion.", "The states at the Fermi level are averaged over about 0.1 eV.", "A label such as Cu1 counts that element's sites, in the structure's order.", "The formation energy is relative to fcc Cu, fcc Au and α-Ga.", "Our list of phases has no other structure of this formula, so none was compared."], "values": {"formation_energy_eV_per_atom": 0.0, "energy_above_hull_meV_per_atom": 75, "cohesive_energy_eV_per_atom": 3.67, "band_gap_eV": 0.0, "states_at_fermi_level_per_eV_per_atom": 0.27, "unenhanced_sommerfeld_coefficient_mJ_per_K2_per_mol_of_atoms": 0.64, "density_g_per_cm3": 11.46, "volume_Å3_per_atom": 13.61, "magnetic_order": "none", "formation_energy_with_spin_orbit_eV_per_atom": -0.006, "band_gap_with_spin_orbit_eV": 0.0, "states_at_fermi_level_with_spin_orbit_per_eV_per_atom": 0.28, "dimensions_of_bonding": 3, "is_polar": false, "nearest_neighbours_Å": {"Cu–Cu": 2.4, "Cu–Ga": 2.49, "Au–Ga": 2.63}, "neighbours": {"Cu1": "10 Cu at 2.49 to 2.63 Å and 1 Au at 2.70 Å", "Cu2": "7 Cu at 2.40 to 2.63 Å, 1 Ga at 2.49 Å and 3 Au (1 at 2.66, 1 at 2.76 and 1 at 2.89 Å)", "Au": "3 Ga (1 at 2.63 and 2 at 2.85 Å), 7 Cu at 2.66 to 2.89 Å and 3 Au (1 at 2.76 and 2 at 3.02 Å)", "Ga": "4 Cu at 2.49 Å and 6 Au (2 at 2.63 and 4 at 2.85 Å)"}, "lowest_mixture_of_other_formulas": [{"formula": "Cu3Au", "space_group": "Pm-3m", "share_of_atoms": 0.667, "formation_energy_eV_per_atom": -0.041, "structure_is_from": "the Materials Project"}, {"formula": "Cu3Ga", "space_group": "P6_3/mmc", "share_of_atoms": 0.222, "formation_energy_eV_per_atom": -0.105, "structure_is_from": "the Materials Project"}, {"formula": "AuGa", "space_group": "Pnma", "share_of_atoms": 0.111, "formation_energy_eV_per_atom": -0.219, "structure_is_from": "the Materials Project"}], "energy_above_that_mixture_meV_per_atom": 75}, "structure": {"cell": {"a": 7.659, "b": 4.979, "c": 6.598, "beta": 103.25}, "sites": [["Cu", "4i", 0.2489, 0, 0.4931], ["Cu", "8j", 0.0342, 0.2541, 0.6871], ["Au", "4i", 0.318, 0, 0.9133], ["Ga", "2a", 0, 0, 0]], "relaxed_in": "r²SCAN", "before_relaxation": {"source": "a calculated one from the Alexandria database", "space_group": "C2/m", "cell": {"a": 7.746, "b": 5.086, "c": 6.651, "beta": 103.08}, "sites": [["Cu", "4i", 0.2479, 0, 0.4902], ["Cu", "8j", 0.0349, 0.2548, 0.688], ["Au", "4i", 0.3182, 0, 0.9138], ["Ga", "2a", 0, 0, 0]]}}, "notes_on_the_results": {"notes": ["No lower state came from starting with parallel spins."]}, "run_times": {"relaxation_and_ground_state": ["The learned potential PET-MAD, first guess at the structure, which DFT may not use (9 atoms): 12 s on 4 vCPUs (Intel Xeon).", "r²SCAN single point, 2 runs (9 atoms): 11 s (75 k-points, spin-polarised) and 18 s (288 k-points, light settings) on 4 vCPUs (AMD EPYC).", "r²SCAN single point, 3 runs (9 atoms): from 11 s (288 k-points, spin-polarised, light settings) to 15 s (726 k-points) on 16 vCPUs (AMD EPYC), summing to 37 s.", "r²SCAN relaxation, 2 runs (9 atoms, 5 steps): 12 s (300 k-points) and 22 s (726 k-points) on 16 vCPUs (AMD EPYC).", "r²SCAN single point with band energies (9 atoms, 384 k-points, bands at 516 k-points): 12 s on 16 vCPUs (AMD EPYC).", "r²SCAN single point with density of states (9 atoms, 180 k-points, 1,440-point k-mesh for the density of states): 11 s on 16 vCPUs (AMD EPYC).", "r²SCAN+SOC single point with density of states (9 atoms, 180 k-points, 1,440-point k-mesh for the density of states): 39 s on 16 vCPUs (AMD EPYC).", "Together these used 38 vCPU-minutes."]}}